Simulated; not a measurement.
{"formula": "Fr2Cu2VTe4", "space_group": "C222", "property": "electric field gradients and quadrupole couplings", "method": {"name": "r²SCAN+rVV10", "program": "dft", "known_error": "In our tests on 74 crystals, none a known magnet or with a U, 83 quadrupole couplings lay typically 10% from the measured ones, but small ones can be far off, and in four salts with nearly degenerate d orbitals Fe's Mössbauer splittings were mostly 1.6 to 3 times too large."}, "notes": ["The gradients are for atoms at rest. Vzz is the tensor's principal value of largest size. A coupling is the size of eQVzz/h, for the isotope's tabulated quadrupole moment Q (Stone, IAEA, INDC(NDS)-0833, 2021). A site's number counts its element's sites in the structure's order.", "Spin–orbit coupling is left out, which can move the gradients at and beside Te. In our tests it moved some heavy elements' by next to nothing, and Bi's in Bi₂Se₃ by over half.", "We haven't compared a gradient at Fr with measurement, so the known error doesn't cover it.", "The gradients are those of the magnetic state, whose order, uneven filling of the orbitals or slight distortion can give a site a gradient or an asymmetry that the structure's symmetry forbids. Where it makes a site's atoms differ, the largest is given. An NQR line leaves out the hyperfine field of that order, which would split it.", "The remaining notes are on the crystal's structure and ground state.", "Nearly all the compounds of Fr from which the hull is built are copies of like elements' compounds, so a missing competing phase is likelier than usual.", "r²SCAN+rVV10 can give a metal moments that are too large, or that the real one lacks, and can choose the wrong order."], "caution": "Some of these results are doubtful; see the notes after them.", "values": {"sites": {"Fr": {"Vzz_1e21_V_per_m2": -13.6, "asymmetry": 0.05}, "Cu1": {"Vzz_1e21_V_per_m2": -1.94, "asymmetry": 0.94, "Vzz_axis": "along a", "isotope": "63Cu", "quadrupole_coupling_size_MHz": 10.3, "highest_NQR_line_MHz": 5.87}, "Cu2": {"Vzz_1e21_V_per_m2": -1.94, "asymmetry": 0.97, "Vzz_axis": "along c", "isotope": "63Cu", "quadrupole_coupling_size_MHz": 10.3, "highest_NQR_line_MHz": 5.92}, "V": {"Vzz_1e21_V_per_m2": 1.21, "asymmetry": 0.11, "isotope": "51V", "quadrupole_coupling_size_MHz": 1.52, "highest_NQR_line_MHz": 0.325}, "Te": {"Vzz_1e21_V_per_m2": 10.9, "asymmetry": 0.48}}}, "structure": {"cell": {"a": 6.201, "b": 15.248, "c": 6.2}, "sites": [["Fr", "4k", 0.25, 0.25, 0.2549], ["Cu", "2a", 0, 0, 0], ["Cu", "2c", 0.5, 0, 0.5], ["V", "2b", 0, 0.5, 0], ["Te", "8l", 0.247, 0.4076, 0.7538]], "relaxed_in": "r²SCAN+rVV10", "starting_structure": "a guess, made by putting other elements into another crystal's structure, with its cell estimated from like compounds, by learned potentials and a fit to DFT's volumes"}, "ground_state": {"method": "r²SCAN+rVV10", "program": "dft", "energy_above_hull_meV_per_atom": 0, "magnetic_order": "ferromagnetic", "kind_of_order_is_decided_in_this_method": false}, "notes_on_the_results": {"notes": ["By Löwdin's projections, Cu1's d orbitals hold 9.80 electrons, and dxy + dx²−y² − (dxz + dyz)/2 − dz² is −0.01, with z along the axis of Vzz; Cu2's d orbitals hold 9.80 electrons, and dxy + dx²−y² − (dxz + dyz)/2 − dz² is −0.01, with z along the axis of Vzz. These counts move charge from anions to cations, so they compare only between sites with like neighbours, and to about 0.03 electron. A positive imbalance makes Vzz more positive, but uneven p orbitals, which aren't counted, often outweigh it.", "At Fr, V and Te, a coarser mesh of k-points may change the gradient by up to a quarter, or by 0.04 × 10²¹ V/m² where it is small.", "Where the asymmetry is near 1, Vzz's sign and axis say little.", "The remaining notes are on the crystal's structure and ground state.", "The magnetic order is undecided, since the lowest states are too close to rank with confidence."]}, "run_times": {"this_property": ["r²SCAN+rVV10 single point with electric field gradients, 2 runs (9 atoms, spin-polarised): 1.9 min (600 k-points) and 6.0 min (1,440 k-points) on 16 vCPUs.", "r²SCAN+rVV10 single point (9 atoms, 288 k-points, spin-polarised): 1.9 min on 16 vCPUs (Intel Xeon).", "Together these used 2.6 vCPU-hours."]}}